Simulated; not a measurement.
{"formula": "Mg4TeSe3", "space_group": "R3m", "property": "point defect", "of": {"defect": "interstitial Se"}, "method": {"name": "r²SCAN+rVV10 supercell at one k-point, searched from several starting structures in PBEsol, corrected for its size, and set against HSE06's band edges", "program": "VASP 6.6.1, with our DFT code for the band edges and the permittivity, and pydefect 0.10.1 for the correction", "known_error": "This sort of defect wasn't checked systematically, but donors' levels deeper than 0.1 eV were 0.4 eV from measured ones on average, and anion vacancies' 0.6 eV; formation energies were 0.5 eV off for Schottky and Frenkel pairs, nearly all in halides, and a like calculation of neutral oxygen vacancies was 0.8 eV off."}, "notes": ["Charges from 0 to −2 were calculated, in a supercell of 56 atoms whose images lie 11.3 Å apart. There, at one mean-value k-point, away from Γ, VASP relaxed nine defect structures with PBEsol, and then, with r²SCAN+rVV10, the best at each charge that the defect held. A relaxation stops, often at its first step in the second functional, once it is predicted to gain under 4 meV more in the first or 8 meV in the second, and that gain is counted. One that runs out of steps may have up to 50 meV left. The size correction (after Kumagai and Oba) uses a static permittivity of 6.9.", "The remaining notes are on the crystal's structure and ground state.", "The gap in r²SCAN+rVV10 is typically 20 to 30% too narrow, by our tests.", "With spin–orbit coupling a gap in r²SCAN+rVV10 is usually too narrow, so it needn't be nearer the real one than the gap without."], "caution": "Some of these results are doubtful; see the notes after them.", "values": {"host_band_gap_eV": 2.46, "stable_charges": [0, -1, -2], "further_charges_may_be_stable": true, "transition_levels": [{"charges": "0/-1", "above_valence_band_eV": 2.0, "below_conduction_band_eV": 0.46}, {"charges": "-1/-2", "above_valence_band_eV": 2.04, "below_conduction_band_eV": 0.41}], "formation_energy_with_fermi_level_at_valence_band_top_eV": {"0": 2.19, "-1": 4.18, "-2": 6.23}, "formation_energy_with_fermi_level_in_mid_gap_eV": 2.19, "growth_for_these_energies": {"favours_the_defect": "most", "chemical_potentials_from_elements_at_0_K_eV": {"Se": -0.98}, "in_equilibrium_with": ["the phases into which the crystal would decompose, in its place", "solid MgSe from the Materials Project", "solid MgTe from the Materials Project", "solid MgTe₂ from the Materials Project"]}, "opposite_growth": {"chemical_potentials_from_elements_at_0_K_eV": {"Se": -2.95}, "in_equilibrium_with": ["the phases into which the crystal would decompose, in its place", "elemental Mg", "solid MgSe from the Materials Project"], "adds_to_formation_energy_eV": 1.97}, "unpaired_electrons": {"0": 0, "-1": 1, "-2": 0}, "capture_of_a_carrier": {"charge_before": -1, "captures": "hole", "zero_phonon_line_eV": 2.0, "relaxation_energy_eV": 1.29, "mean_phonon_energy_meV": 17, "huang_rhys_factor": 75.1, "classical_barrier_to_nonradiative_capture_eV": 0.1, "emission_peak_if_radiative_eV": 0.71, "emission_width_at_300_K_eV": 0.62}}, "structure": {"cell": {"a": 4.278, "c": 42.023}, "sites": [["Mg", "3a", 0, 0, 0], ["Mg", "3a", 0, 0, 0.2403], ["Mg", "3a", 0, 0, 0.4936], ["Mg", "3a", 0, 0, 0.7467], ["Te", "3a", 0, 0, 0.3065], ["Se", "3a", 0, 0, 0.0611], ["Se", "3a", 0, 0, 0.5547], ["Se", "3a", 0, 0, 0.8078]], "relaxed_in": "r²SCAN+rVV10", "starting_structure": "a calculated one, made by putting other elements into a structure from the Materials Project or the Crystallography Open Database and relaxing it with the learned potential PET-OMat"}, "ground_state": {"method": "r²SCAN+rVV10", "program": "our DFT code", "energy_above_hull_meV_per_atom": 37, "magnetic_order": "none"}, "notes_on_the_results": {"notes": ["Aligned by the mean electrostatic potential, HSE06's valence-band top lies 0.28 eV below r²SCAN+rVV10's, and its conduction-band bottom 0.03 eV above r²SCAN+rVV10's, whose gap is 2.15 eV with the supercell's settings. These values leave out spin–orbit coupling, which narrows the ground state's gap by 0.27 eV. Unless it is said below, a deep level stays put while those edges move, so its depth changes by that edge's shift.", "At a charge of −2, it has 4 Mg at 2.40 to 2.46 Å. At a charge of −1, with one unpaired electron and 80% of the atoms' spin on two Se, it has 3 Mg at 2.46 to 2.65 Å and 1 Se at 2.92 Å, and one Se atom has moved 1.5 Å away from it. At a charge of 0, it has 1 Se at 2.41 Å and 3 Mg at 2.50 to 2.71 Å, and one Se atom has moved 1.2 Å away from it.", "These energies put the crystal 37 meV per atom above its competing phases of other formulas, so it is taken as level with them, which narrows the chemical potentials' range or fixes them. From its element at 0 K, whatever else that would form, it costs 0.98 eV less.", "At a charge of −1 the defect can capture a hole from the valence-band top, which frees 2.00 eV. The atoms then move, by 7.0 amu^½ Å in mass-weighted distance, and give 1.29 eV to phonons, so the emission peaks at 0.71 eV. Of that relaxation, 0.12 eV is the correction for the cell's size, mostly for the ions' polarisation beyond it. The motion and its forces are only those within the cell. By the forces that set off that motion, the phonons' mean energy is 17 meV, and so the Huang–Rhys factor is 75. That makes the band 0.35 eV wide at half its height in the cold, and 0.62 eV at 300 K. The two states' parabolas cross 0.10 eV up, which is the classical barrier to capture without light. Any error in HSE06's gap passes into these energies. Stiff modes rule the phonons' mean energy, so the Huang–Rhys factor is a lower bound. In our tests in GaN, this method's emission peaks were 0.15 to 0.9 eV too low.", "No run was made at a positive charge, since the search stops where PBEsol shows no level of the defect's own for more holes, so such a state isn't ruled out.", "The charge −1 is stable by only 0.02 eV, which is within this method's error, so it may not be stable at all. Each charge's spin was chosen at a k-point that splits degenerate levels, and in PBEsol unless another came close there, so a higher one may be the true one. Only its likeliest places were calculated, so a lower one may have been missed. Only the nearest neighbours are listed, so longer bonds may be left out. HSE06 often makes so wide a gap too narrow, by a few tenths of an eV or, in the widest, by over 2 eV, so levels may lie further from one edge or both than is given, and one just inside the true gap may be missed. The edges' error also passes into the formation energies of charged states, and of those with a shallow or localised carrier."]}, "run_times": {"this_property": ["Our DFT code, r²SCAN single point, 2 runs (8 atoms): 5 s (49 k-points) and 6 s (196 k-points) on 4 vCPUs (AMD EPYC 9R45).", "Our DFT code, r²SCAN single point with band energies, 3 runs (8 atoms): from 6 s (49 k-points, bands at 8 k-points) to 15 s (49 k-points, bands at 41 k-points) on 4 vCPUs, summing to 30 s.", "Our DFT code, HSE06 single point with band energies (8 atoms, 49 k-points, bands at 1 k-point): 48 s on 16 vCPUs (Intel Xeon).", "Our DFT code, r²SCAN DFPT Γ-point phonons, permittivity and Born charges with their ground state (8 atoms, 100 k-points, further k-points of its own for the field's response): 5 s on one H100 GPU.", "pydefect, finite-size charge corrections, 16 runs: 2 to 4 s each on 4 vCPUs, summing to 43 s.", "Its runs, timed or not, include those on the perfect crystal, and any on an element, but not those behind its hull of competing phases."]}}